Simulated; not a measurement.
{"formula": "Pb4As2S6ICl", "space_group": "Pmn2_1", "property": "refractive index and optical absorption", "method": {"name": "r²SCAN with spin–orbit coupling, by independent particles, with the shift that would give HSE06's gap without the coupling, and without excitons, local fields or phonons", "program": "dft", "known_error": "In our tests it missed 15 measured gaps of compounds of Tl, Pb or Bi by 0.4 eV on average, mostly too low, and eight refractive indices were 4% too high."}, "notes": ["Each transition is smeared by 0.1 eV, which limits how well an onset is placed.", "Local fields, which are strong in a molecule or a molecular ion, would lower the index most along its bonds, and can halve the birefringence.", "In our tests on five halides of Tl or Pb, HSE06's gap with the coupling was 0.4 to 1.0 eV narrower than the measured one.", "The remaining notes are on the crystal's structure and ground state.", "Without spin–orbit coupling, the gap in r²SCAN+rVV10 of a halide of Tl or Pb is typically about 10% too narrow.", "With spin–orbit coupling a gap in r²SCAN+rVV10 is usually too narrow, so it needn't be nearer the real one than the gap without."], "caution": "The crystal's structure or ground state is in some doubt; see the notes after the results.", "values": {"refractive_index_at_long_wavelengths": 2.89, "electronic_permittivity": 8.37, "refractive_index_at_589_nm": 3.31, "refractive_index_at_589_nm_by_polarisation": {"along a": 3.14, "along b": 3.42, "along c": 3.37}, "birefringence_at_long_wavelengths": 0.145, "birefringence_at_589_nm": 0.281, "abbe_number": null, "onset_of_direct_absorption_at_1_per_μm_eV": 2.25, "onset_above_band_gap_eV": 0.12, "onset_of_direct_absorption_at_10_per_μm_eV": 2.74, "direct_absorption_at_589_nm_per_μm": 0, "efficiency_of_an_ideal_solar_cell_0.5_μm_thick_by_direct_absorption_percent": 15.6}, "structure": {"cell": {"a": 6.664, "b": 11.548, "c": 9.459}, "sites": [["Pb", "2a", 0, 0.0711, 0], ["Pb", "2a", 0, 0.1241, 0.4826], ["Pb", "2a", 0, 0.5853, 0.0571], ["Pb", "2a", 0, 0.6253, 0.5944], ["As", "2a", 0, 0.3284, 0.8222], ["As", "2a", 0, 0.8296, 0.2517], ["S", "2a", 0, 0.3481, 0.5859], ["S", "2a", 0, 0.8491, 0.487], ["S", "4b", 0.2483, 0.9561, 0.2026], ["S", "4b", 0.2506, 0.4537, 0.8682], ["I", "2a", 0, 0.2942, 0.1906], ["Cl", "2a", 0, 0.7911, 0.8983]], "relaxed_in": "r²SCAN+rVV10", "starting_structure": "a calculated one from the Materials Project"}, "ground_state": {"method": "r²SCAN+rVV10", "program": "dft", "energy_above_hull_meV_per_atom": 1, "magnetic_order": "none"}, "notes_on_the_results": {"notes": ["Every transition is moved up by 0.41 eV, which without the coupling would make the least direct gap 2.56 eV, as in HSE06. The coupling narrows r²SCAN's least direct gap by 0.31 eV, to 1.84 eV, which the shift makes 2.25 eV. It narrows r²SCAN's band gap by 0.38 eV, and the same change turns the 2.50 eV in HSE06 into 2.13 eV.", "Some polarisation reaches 1 per μm at 2.25 eV, and at 2.56 eV all of them do, a spread of 0.31 eV. By axis, it is first reached at 2.56 eV along a, 2.25 eV along b and 2.35 eV along c.", "Up to 9 eV, the mean ε₂, smoothed by 0.1 eV, has a peak of 11 at 3.8 eV.", "The mean index rises by 0.4725 from 656 to 486 nm, for an Abbe number of 4.9, which doesn't count, since the crystal absorbs at or near those wavelengths.", "Sunlight (AM1.5G) offers 12.0 mA/cm² above the band gap of 2.13 eV, of which a film 500 nm thick on a mirror, with no reflection at its front, absorbs 9.3 by direct transitions. With only the radiative loss of a perfect absorber with that gap, a film's efficiency would be 15.6%.", "Without the coupling, by the same functional and shift, absorption would reach 1 per μm at 2.75 eV, which is 0.25 eV above its band gap of 2.50 eV; the spread between polarisations would be 0.36 eV; the index at 589 nm would be 3.09; a film's efficiency would be 8.1%.", "The remaining notes are on the crystal's structure and ground state.", "The ground state's band edges weren't searched for again with spin–orbit coupling, so its gap with that may be too wide."]}, "run_times": {"this_property": ["r²SCAN single point (28 atoms, 12 k-points): 16 s on 4 vCPUs (AMD EPYC).", "r²SCAN single point (28 atoms, 60 k-points): 16 s on 16 vCPUs (AMD EPYC).", "r²SCAN single point with band energies, 3 runs (28 atoms, 12 k-points): from 13 s (bands at 10 k-points) to 27 s (bands at 39 k-points) on 16 vCPUs (AMD EPYC), summing to 61 s.", "r²SCAN single point with band energies (28 atoms, 12 k-points, bands at 6 k-points): 28 s on 4 vCPUs (AMD EPYC).", "HSE06 single point with band energies (28 atoms, 18 k-points, bands at 9 k-points): 71 s on 32 vCPUs (AMD EPYC).", "r²SCAN+SOC single point with band energies (28 atoms, 12 k-points, with a search for the band edges over many further k-points): 65 s on 16 vCPUs (AMD EPYC).", "r²SCAN+SOC single point with independent-particle optics (28 atoms, 54 k-points, 432-point k-mesh for the optics, 554 bands): 22 min on 16 vCPUs (AMD EPYC).", "r²SCAN single point with independent-particle optics (28 atoms, 54 k-points, 432-point k-mesh for the optics, 277 bands): 3.6 min on 16 vCPUs (AMD EPYC).", "r²SCAN single point with independent-particle optics (28 atoms, 24 k-points, 12-point k-mesh for the optics, 277 bands, k·p interpolation between the k-points): 2.9 min on 4 vCPUs (AMD EPYC).", "Together these used 8.2 vCPU-hours."]}}